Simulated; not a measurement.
{"material": "Pm-3m YZn(100) on I4/mcm Fe₂B(001)", "family": "joints between two conductors", "design": {"substrate": "Fe2B", "film": "YZn", "fit": 1}, "method": "One abrupt interface between two stoichiometric slabs in vacuum, at 0 K, with the film strained to the substrate. Indices are on the axes of each space group's standard setting. Each crystal was relaxed beforehand in r²SCAN+rVV10 in VASP. The learned potential PET-MAD ranked its faces and endings, and with D3 chose the arrangement, and but for magnetic metals and some other magnets set the film's thinning and inner displacements and each slab's far face, which DFT holds as they are. r²SCAN+rVV10 in our DFT code (PAW, 480 eV, dipole correction) relaxed up to 6 Å on each side of the interface, and the same atoms of each slab alone, for up to three pairs of endings. The values are those of the pair with the highest work of separation less the cost of its two cuts, which is the potential's less what the bare slabs gain in DFT.", "check_against_measurements": {"summary": "The works were compared with published values for 30 pairs. The 6 pairs of solid elements, whose values rest on estimated surface energies, were 0.27 J/m² off (root mean square), but the 24 of a metal on a carbide, nitride or boride, mostly measured as liquid drops and then raised by 28% (the median by which the solid metals' calculated surface energies exceed their liquids' measured surface tensions), were 1.3 J/m² too high on average, and their differences hardly beat predicting none (1.15 against 1.26 J/m²). The work functions of 41 faces, nearly all of elements, were 0.31 eV off, and 0.11 eV too low on average. Works between other compounds, and the distance, are unchecked. About a fifth of the library was added after this comparison: most of its magnets, ordered alloys and semimetals, every crystal of over 24 atoms, and those with Pr, Nd or a noble gas.", "properties": {"work of separation": {"bar": "missed, with an error in a change of 1.18 J/m², against a bar of 0.45 and 1.44 for predicting no change", "least_change_taken_as_resolved": "1.45 J/m²"}, "contact potential": {"bar": "missed, with an error in a change of 0.41 eV, against a bar of 0.30 and 0.82 for predicting no change", "least_change_taken_as_resolved": "0.45 eV"}}}, "warnings": ["Nothing tests how far the two crystals would react in time, or whether this interface could be grown. Other faces, endings or oxygen contents can give very different values."], "substrate": {"formula": "Fe2B", "space_group": "I4/mcm", "lattice_lengths_A": [5.081, 5.081, 4.226], "face": "(001)", "cells_in_the_ending": 1, "outer_planes_before_relaxing": "B₂, Fe₄ at 1.1 Å, B₂ at 2.1 Å", "on_the_relaxed_bare_face": "each element's outermost atom lies at a depth of 0.0 Å for B and 0.7 Å for Fe", "bare_work_function_eV": 5.46}, "film": {"formula": "YZn", "space_group": "Pm-3m", "lattice_lengths_A": [3.553, 3.553, 3.553], "face": "(100)", "cells_in_the_ending": 1, "outer_planes_before_relaxing": "Y, Zn at 1.8 Å", "on_the_relaxed_bare_face": "each element's outermost atom lies at a depth of 0.0 Å for Y and 1.6 Å for Zn", "note": "The lattice lengths are the unstrained crystal's, and the bare levels the strained film's.", "bare_work_function_eV": 3.14}, "fit": "2 cells of YZn(100) on 1 of Fe₂B(001), with [01-1] along [010], in 25.8 Å² and 52 atoms; the film is strained by +1.1% and +1.1% in the plane and −1.0% along its normal", "values": {"work_of_separation_J_per_m2": 4.17, "shortest_distance_across_A": 2.75, "contact_potential_eV": -2.32}, "standard_errors": {}, "definitions": {"work_of_separation_J_per_m2": "The energy to part the interface into two relaxed slabs, with the film still strained.", "shortest_distance_across_A": "The shortest distance between an atom of the substrate and one of the film.", "contact_potential_eV": "The film's work function less the substrate's, on the bare faces that join."}, "search": ["the learned potential PET-MAD, with D3's dispersion, relaxed 48 placings of 6 pairs of endings, and has a work of separation of 5.12 J/m² for this one", "Fe₂B ends, before relaxing and in one cell of its face, in B₂, Fe₄ at 1.1 Å, B₂ at 2.1 Å", "YZn ends, before relaxing and in one cell of its face, in Y, Zn at 1.8 Å", "the potential has no spin, and was given Cr in place of Fe", "in the search, ferromagnetic Fe₂B kept its bulk's structure throughout"], "other_endings": ["in the same DFT with YZn ending in Zn, Y at 1.8 Å, which ranks 0.40 J/m² behind: contact potential −1.11 eV and work of separation 3.76 J/m², with a bare work function of 4.35 eV for YZn and Zn–B nearest across (its joined cell's furthest atom, of Zn, moved 0.80 Å)", "in the same DFT with Fe₂B ending in Fe₄, B₂ at 1.1 Å, Fe₄ at 2.1 Å and YZn ending in Zn, Y at 1.8 Å, which ranks 1.27 J/m² behind: contact potential −0.40 eV and work of separation 3.68 J/m², with a bare work function of 4.76 eV for Fe₂B, a bare work function of 4.35 eV for YZn and Zn–Fe nearest across (its joined cell's furthest atom, of Zn, moved 0.45 Å)"], "bonding": "shortest distance across 2.75 Å (Y–Fe, the film's atom first); contacts within 1.17 times their covalent radii and 0.7 Å of both atoms' shortest: Y–Fe 31.0 per nm² at 2.75–3.35 Å, Y–B 31.0 per nm² at 2.92 Å", "structure": {"cell_A": [[5.081, 0.0, 0.0], [0.0, 5.081, 0.0], [0.0, 0.0, 38.4]], "symbols": "Fe Fe Fe Fe B B Fe Fe Fe Fe B B Fe Fe Fe Fe B B Fe Fe Fe Fe B B Fe Fe Fe Fe B B Fe Fe Fe Fe B B Zn Y Zn Y Zn Y Zn Y Zn Y Zn Y Zn Y Zn Y", "substrate_atoms": 36, "positions_from_the_learned_potential_A": [[1.69, 0.85, 6.59], [3.39, 4.23, 6.59], [4.23, 1.69, 6.59], [0.85, 3.39, 6.59], [0.0, 0.0, 7.65], [2.54, 2.54, 7.65], [4.23, 3.39, 8.7], [0.85, 1.69, 8.7], [1.69, 4.23, 8.7], [3.39, 0.85, 8.7], [2.54, 2.54, 9.76], [0.0, 0.0, 9.76], [1.69, 0.85, 10.82], [3.39, 4.23, 10.82], [4.23, 1.69, 10.82], [0.85, 3.39, 10.82], [0.0, 5.08, 11.87], [2.54, 2.54, 11.87], [4.23, 3.39, 12.93], [0.85, 1.69, 12.93], [1.69, 4.23, 12.93], [3.39, 0.85, 12.93], [2.54, 2.54, 13.99], [0.0, 5.08, 13.99], [1.69, 0.85, 15.04], [3.39, 4.23, 15.04], [4.23, 1.69, 15.04], [0.85, 3.39, 15.04], [0.0, 5.08, 16.1], [2.54, 2.54, 16.1], [4.23, 3.39, 17.15], [0.85, 1.69, 17.15], [1.69, 4.23, 17.15], [3.39, 0.85, 17.15], [2.54, 2.54, 18.21], [0.0, 5.08, 18.21], [5.08, 5.08, 31.81], [5.08, 2.54, 30.25], [0.0, 0.01, 28.47], [5.08, 2.54, 26.73], [5.08, 0.0, 24.97], [5.08, 2.54, 23.22], [5.08, 0.0, 21.53], [5.08, 2.54, 19.65], [2.54, 2.54, 31.81], [2.54, 5.08, 30.25], [2.54, 2.55, 28.47], [2.54, 0.0, 26.73], [2.54, 2.54, 24.97], [2.54, 5.08, 23.23], [2.54, 2.54, 21.53], [2.54, 5.08, 19.65]], "relaxed_positions_A": [[1.69, 0.85, 6.59], [3.39, 4.23, 6.59], [4.23, 1.69, 6.59], [0.85, 3.39, 6.59], [0.0, 0.0, 7.65], [2.54, 2.54, 7.65], [4.23, 3.39, 8.7], [0.85, 1.69, 8.7], [1.69, 4.23, 8.7], [3.39, 0.85, 8.7], [2.54, 2.54, 9.76], [0.0, 0.0, 9.76], [1.69, 0.85, 10.82], [3.39, 4.23, 10.82], [4.23, 1.69, 10.82], [0.85, 3.39, 10.82], [0.0, 5.08, 11.87], [2.54, 2.54, 11.87], [4.23, 3.39, 12.93], [0.85, 1.69, 12.93], [1.69, 4.23, 12.93], [3.39, 0.85, 12.93], [2.54, 2.54, 13.99], [0.0, 5.08, 13.99], [1.69, 0.85, 15.05], [3.39, 4.23, 15.05], [4.23, 1.69, 15.05], [0.85, 3.39, 15.05], [0.0, 5.08, 16.11], [2.54, 2.54, 16.11], [4.17, 3.45, 17.17], [0.91, 1.63, 17.17], [1.63, 4.17, 17.17], [3.45, 0.91, 17.17], [2.54, 2.54, 18.15], [0.0, 5.08, 18.15], [5.08, 5.08, 31.75], [5.08, 2.54, 30.19], [0.0, 0.0, 28.41], [5.08, 2.54, 26.67], [5.08, 0.0, 24.91], [5.08, 2.54, 23.17], [5.08, 0.0, 21.47], [5.08, 2.54, 19.59], [2.54, 2.54, 31.75], [2.54, 5.08, 30.19], [2.54, 2.54, 28.41], [2.54, 0.0, 26.67], [2.54, 2.54, 24.91], [2.54, 5.08, 23.17], [2.54, 2.54, 21.47], [2.54, 5.08, 19.59]], "largest_force_eV_per_A": 0.021}, "run_times": ["structure search with the learned potential PET-MAD and D3 (52 atoms): 132 s on 16 vCPUs (AMD EPYC).", "r²SCAN+rVV10 relaxation of a slab in our DFT code, 7 runs (16 to 52 atoms): 25 to 1,338 s each on 16 vCPUs (AMD EPYC, Intel Xeon).", "r²SCAN+rVV10 single point of a slab in our DFT code, 7 runs (16 to 52 atoms): 20 to 795 s each on 16 vCPUs (AMD EPYC, Intel Xeon)."]}